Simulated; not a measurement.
{"formula": "CaLaY2Fe", "space_group": "P4/mmm", "property": "magnetic moments under pressure", "method": {"name": "r²SCAN, from cells of slightly less and more volume with the shape and atoms relaxed, at 0 K", "program": "dft", "known_error": "In our tests of r²SCAN on three strongly magnetic metals, the net moment's fall with pressure was within 12% of the measured one in two of them, but three times too small in YFe₂, and in 29 crystals whose d ln m/d ln V was 1 or more, another meta-GGA found no magnetic order in half, and typically differed by a factor of two in the rest."}, "notes": ["The remaining notes are on the crystal's structure and ground state.", "r²SCAN puts the magnetic metals Cr, Fe and Co too low in energy beside many of their compounds, so one that has been made can seem unstable, most of all where that element is among its competing phases.", "r²SCAN can give a metal moments that are too large, or that the real one lacks, and can choose the wrong order."], "caution": "The crystal's structure or ground state is in some doubt; see the notes after the results.", "structure": {"cell": {"a": 5.484, "c": 5.434}, "sites": [["Ca", "1a", 0, 0, 0], ["La", "1c", 0.5, 0.5, 0], ["Y", "2e", 0, 0.5, 0.5], ["Fe", "1d", 0.5, 0.5, 0.5]], "relaxed_in": "r²SCAN", "starting_structure": "a calculated one from the Alexandria database"}, "values": {"log_moment_slope_with_log_volume": 2.54, "hydrostatic_bulk_modulus_GPa": 33.0}, "ground_state": {"method": "r²SCAN", "program": "dft", "energy_above_hull_meV_per_atom": 180, "magnetic_order": "antiferromagnetic"}, "notes_on_the_results": {"notes": ["With 2% less and more volume (steps of 0.02 in ln V), and the shape and atoms relaxed, in the same magnetic order, the pressure changes by +0.66 and −0.66 GPa, which is a bulk modulus of 33.0 GPa. Each 1% of volume changes a by 0.31% and c by 0.39%.", "The integral of the spin density's size, which is 0.70 μB per atom, changes by −5.33% when squeezed and by +4.82% when stretched, so d ln m/d ln V is 2.54.", "The remaining notes are on the crystal's structure and ground state.", "In its magnetic order, a distortion strains the crystal by up to 1.6%, which is averaged out in the structure that is given."]}, "run_times": {"this_property": ["r²SCAN relaxation in a fixed cell, 8 runs (10 atoms, 300 k-points, spin-polarised, 1 step): 49 to 86 s each on 16 vCPUs (Intel Xeon), summing to 7.8 min."]}}